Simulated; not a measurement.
{"formula": "BaCuSn2", "space_group": "Cmcm", "property": "electron–phonon coupling and superconductivity", "method": {"name": "Harmonic phonons and their coupling to the electrons by linear response in PBEsol, with spin–orbit coupling, and then the isotropic Eliashberg equations, with an assumed μ* of 0.13, the conventional value (arXiv:cond-mat/9604124), which we take at the phonons' root mean square energy", "program": "dft", "known_error": "In our tests on 11 heavy superconductors it gave 0.4 to 3.4 times the measured transition temperatures, and typically 0.8 times."}, "notes": ["The mesh of phonons stands for a supercell 12 Å wide. The electrons' smearing of 0.4 eV, with which the phonons were calculated, can hide a weak charge-density wave. For the sums over the Fermi surface, the phonons and their coupling were interpolated onto a much denser mesh.", "Our own script gets the gap at 0 K, which is Δ and not 2Δ, from the isotropic transition by Mitrović's fit, the coherence length from that gap, and the penetration depth from λ and the plasma energy, as means over directions for a crystal without defects.", "It's in PBEsol since we don't run r²SCAN's linear response with spin–orbit coupling."], "caution": "Some of these results are doubtful; see the notes after them.", "values": {"electron_phonon_coupling_lambda": 0.48, "lambda_by_the_element_that_moves": {"Ba": 0.12, "Cu": 0.07, "Sn": 0.29}, "three_lowest_branches_share_of_lambda_percent": 41, "most_strongly_coupled_share_of_the_zone_that_gives_half_of_lambda_percent": 41, "superconducting_temperature_K": 0.48, "superconducting_temperature_at_other_mu_star_K": {"0.10": 0.87, "0.16": 0.23}, "superconducting_temperature_anisotropic_K": 0.6, "superconducting_temperature_by_mcmillans_formula_K": 0.56, "superconducting_temperature_by_allen_and_dynes_formula_K": 0.57, "superconducting_gap_meV": 0.073, "london_penetration_depth_nm": 62, "coherence_length_nm": 1200, "sommerfeld_coefficient_with_phonon_enhancement_mJ_per_K2_per_mol_of_formula_units": 5.7, "states_of_both_spins_at_fermi_level_per_eV_per_atom": 0.41, "plasma_energy_eV": 3.8, "root_mean_square_fermi_speed_1e6_m_per_s": 0.6, "coupling_weighted_logarithmic_mean_phonon_energy_meV": 8.1, "coupling_weighted_root_mean_square_phonon_energy_meV": 10, "lambda_times_mean_square_phonon_energy_meV2": 49, "phonon_energy_below_which_half_of_lambda_lies_meV": 8.3, "highest_phonon_energy_meV": 23}, "structure": {"cell": {"a": 4.832, "b": 19.423, "c": 4.672}, "sites": [["Ba", "4c", 0, 0.109, 0.25], ["Cu", "4c", 0, 0.3204, 0.25], ["Sn", "4c", 0, 0.4568, 0.25], ["Sn", "4c", 0, 0.7491, 0.25]], "relaxed_in": "r²SCAN", "starting_structure": "a calculated one from the Materials Project"}, "ground_state": {"method": "r²SCAN", "program": "dft", "energy_above_hull_meV_per_atom": 25, "magnetic_order": "none"}, "notes_on_the_results": {"notes": ["The values aren't for the structure given, but for the one to which it relaxes again in PBEsol without spin–orbit coupling, where its volume is 4.0% smaller.", "The density of states is averaged over much less than 0.1 eV, and a mean over that range differs from it.", "The anisotropic transition temperature is from equations that let the gap vary over the Fermi surface, and follow the density of states away from the Fermi level. At a quarter of that temperature, the middle 90% of the states at the Fermi level have gaps of 0.051 to 0.115 meV, a spread of 79% of their mean. With a transition under 1 K, that spread is unsure, and isn't among the values.", "With an eighth of the points on the mesh for the Fermi surface, λ comes out 1% higher, and the transition within 0.1 K. The full mesh's density of states is within 3% of the converged one. The phonons' own mesh wasn't refined. The phonons were calculated directly at none of the wavevectors that would double the primitive cell, so an instability there could be missed."]}, "run_times": {"this_property": ["PBEsol single point, 2 runs (8 atoms): 6 s (48 k-points) and 18 s (448 k-points) on 4 vCPUs (AMD EPYC).", "PBEsol relaxation (8 atoms, 160 k-points, 6 steps): 20 s on 4 vCPUs (AMD EPYC).", "PBEsol+SOC DFPT electron–phonon coupling with its ground state, Boltzmann resistivity and Eliashberg equations (8 atoms, 243 k-points, 9-point q-mesh, 4,608-point fine k- and q-mesh): 73 min on 60 vCPUs (Intel Xeon).", "Together these used 73 vCPU-hours."]}}